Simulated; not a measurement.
{"formula": "ScZrSe3", "space_group": "C2/m", "property": "orbital make-up of the electronic states", "method": {"name": "r²SCAN, with Löwdin's projections of the states", "program": "our DFT code", "known_error": "In our tests on 61 crystals, our DFT code and VASP agreed within 0.05 eV on a centre and 1 point on a share nine times in ten, but another choice of orbitals often changes a share by 10 to 60% of itself, and typically moves a centre by 0.1 eV, or by 0.3 for an early metal's d and 0.7 for a metal's p."}, "notes": ["Our DFT code projects the states on free atoms' orbitals, made orthogonal by Löwdin's method, and our own script averages over energy, so counts and shares are approximate.", "A shell's centre is the mean energy of the middle 80% of its filled states, over all its element's atoms, and its marks are the means around their 10% and 90% points. Its count includes its share of the bonds, so a formally empty shell has one too.", "Energies are from the Fermi level, and states are counted down to −17 eV. A shell may have gaps between its marks, so its centre is a mean and needn't be a level. Weight in a distant band can pull a mark far out, and the centre too.", "Densities of states are of both spins, and are converged to about 5%, except beside narrow peaks and in dips. Those at the Fermi level are averaged over about 0.1 eV, so beside a steep edge they take in its tail.", "The rest of the states lies in shells that aren't named, such as most elements' outer s, or in no orbital, as between the atoms. Most metals' empty p shells aren't projected on, so their neighbours' counts and shares take in part of that weight.", "The d shell of Sc is wide enough to take in part of the neighbours' states, so its weight in the filled states and at the Fermi level can be too high.", "These states are calculated without spin–orbit coupling, which would split Se 4p."], "values": {"filled_shells": {"Sc 3d": {"electrons_per_atom": 1.8, "centre_eV": null, "lower_mark_eV": null, "upper_mark_eV": -0.5}, "Zr 4d": {"electrons_per_atom": 2.8, "centre_eV": null, "lower_mark_eV": null, "upper_mark_eV": -0.3}, "Se 4p": {"electrons_per_atom": 4.6, "centre_eV": -3.95, "lower_mark_eV": -5.5, "upper_mark_eV": -2.4}}, "states_at_the_fermi_level_per_eV_per_atom": 0.38, "mean_states_per_eV_per_atom_in_ranges_from_the_fermi_level": {"−1.5 to 0 eV": 0.13, "−0.3 to 0 eV": 0.35, "0 to 0.3 eV": 0.46, "0 to 1.5 eV": 0.75}, "shares_at_the_fermi_level_percent": {"Zr 4d": 55, "Sc 3d": 27, "Se 4p": 14, "the rest": 4}, "states_at_the_fermi_level_per_eV_per_atom_of_its_element": {"Sc 3d": 0.51, "Zr 4d": 1.05, "Se 4p": 0.089}}, "structure": {"cell": {"a": 6.598, "b": 11.564, "c": 6.606, "beta": 109.55}, "sites": [["Sc", "4g", 0, 0.1651, 0], ["Zr", "4h", 0, 0.3412, 0.5], ["Se", "4i", 0.2465, 0, 0.2463], ["Se", "8j", 0.2486, 0.1682, 0.7488]], "relaxed_in": "r²SCAN", "starting_structure": "a calculated one from the Alexandria database"}, "ground_state": {"method": "r²SCAN", "program": "our DFT code", "energy_above_hull_meV_per_atom": 51, "magnetic_order": "none"}, "notes_on_the_results": {"notes": ["Part of Sc 3d lies far down, among the s bands, which pull its lower mark down to −9.2 eV, and can pull its centre too, which comes out at −3.60 eV, so neither is given as a value.", "Part of Zr 4d lies far down, among the s bands, which pull its lower mark down to −9.4 eV, and can pull its centre too, which comes out at −3.78 eV, so neither is given as a value.", "Within 1.5 eV of the Fermi level the density of states, per eV and atom and averaged over about 0.1 eV, is highest (1.29) at the upper end of that range. Unaveraged, it is under 0.002, as in a gap or a very light band, from about −1.48 to −1.03 eV."]}, "run_times": {"this_property": ["Our DFT code, r²SCAN single point with density of states (10 atoms, 294 k-points, 1,584-point k-mesh for the density of states): 62 s on 16 vCPUs (Intel Xeon)."]}}